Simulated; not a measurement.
{"formula": "Au6Zn5Sn", "space_group": "P2/m", "property": "plasma frequency and Fermi velocity", "method": {"name": "r²SCAN", "program": "The DFT code and BoltzTraP2 26.3.1", "known_error": "In our tests on 28 metals, its plasma frequencies missed the measured ones by 13% in the median and were mostly too high, most of all in the magnets Fe and FeSn, at 1.7 and 2.6 times the measured."}, "notes": ["BoltzTraP2 interpolated the bands from 2156 irreducible k-points. The sums over the Fermi surface are at 300 K, without spin–orbit coupling. The plasma frequency is Drude's, unscreened. All electrons are taken to have one mean free path λ, which isn't calculated. Correlations that make electrons heavier are left out."], "values": {"plasma_frequency_eV": 7.08, "rms_fermi_velocity_1e5_m_per_s": 11.1, "resistivity_times_mean_free_path_1e-16_ohm_m2": 11.5, "lowest_plasma_frequency_eV": 6.8, "highest_plasma_frequency_eV": 7.48, "resistivity_times_mean_free_path_along_best_axis_1e-16_ohm_m2": 10.4, "resistivity_times_mean_free_path_along_worst_axis_1e-16_ohm_m2": 12.3}, "structure": {"cell": {"a": 4.497, "b": 6.644, "c": 6.814, "beta": 100.89}, "sites": [["Au", "2i", 0, 0.2301, 0], ["Au", "4o", 0.2965, 0.2376, 0.6482], ["Zn", "1d", 0.5, 0, 0], ["Zn", "2m", 0.1986, 0, 0.3243], ["Zn", "2n", 0.1874, 0.5, 0.3411], ["Sn", "1e", 0.5, 0.5, 0]], "relaxed_in": "r²SCAN", "starting_structure": "a calculated one from the Alexandria database"}, "ground_state": {"method": "r²SCAN", "program": "dft", "energy_above_hull_meV_per_atom": 81, "magnetic_order": "none"}, "notes_on_the_results": {"notes": ["The plasma frequency is 7.48 eV at 13° from a, 6.93 at 13° from the normal to the ab plane and 6.80 along b, with a root mean square of 7.08. On their own k-mesh, these sums have 0.26 states per eV and atom at the Fermi level.", "The resistivity times λ is 10.4 × 10⁻¹⁶ Ω m² at 8° from a, 12.0 at 8° from the normal to the ab plane and 12.3 along b, with a harmonic mean of 11.5."]}, "run_times": {"this_property": ["r²SCAN single point with band energies, 10 runs (12 atoms, 240 k-points): from 11 s (bands at 128 k-points) to 57 s (bands at 719 k-points) on 16 vCPUs, summing to 4.5 min.", "BoltzTraP2, band interpolation and Boltzmann transport, 4 runs (12 atoms): from 15 s (7 bands, 128 irreducible k-points) to 33 s (8 bands, 2,156 irreducible k-points) on 4 vCPUs (Intel Xeon), summing to 80 s.", "Together these used 77 vCPU-minutes."]}}